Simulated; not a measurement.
{"film": "amorphous In–Ga oxide (In:Ga = 3:1)", "defect": "one N in place of an O", "series": "N atoms in place of O in amorphous In–Ga oxide (In:Ga = 3:1), from site to site", "method": "Plane-wave PAW DFT in our DFT code, at the one k-point (¼, ¼, ¼) and at the film's own fixed lattice. r²SCAN found the structures, with the middle of a smooth cutoff at 330 eV in the searches and then at 540 eV. HSE06, DD-PBE0 and HISS are single points at those structures, at 510 eV. DD-PBE0 has 1/ε∞ = 0.255 of exact exchange, by the film's calculated ε∞, and HISS is a double range-separated hybrid. An even number of electrons was relaxed without spin, and then tested for a lower magnetic state in r²SCAN, but not in the hybrids. \"HSE06, relaxed\" is no single point, but has each structure converged again in HSE06. At each charge DFT relaxed starting structures about the site. Where a first round of those gave a form of the wanted sort, with an even number of electrons, a learned potential proposed more. The lowest form of that sort was taken, which needn't be the lowest in the cell. Where hops were searched, it then settled, step by step, into any lower minimum that it reaches with its charge kept, either over less than 0.2 eV or, if that minimum is no hop away, by a way no higher than its lowest hop. The film wasn't annealed about it. At −1 it's the ion N³⁻ at the chosen O's site, or within 2.5 Å of it. At 0 that N has one hole, and at +1 it's bonded to a neighbouring O, wherever the two then lie. A lone N with two holes, or one that is bonded to several O, wasn't searched. A single hole counts as trapped if two atoms have at least 0.45 of its spin in r²SCAN, by Hirshfeld's moments. r²SCAN tends to spread a hole, and to distort the film too little about it. It may find none where a hybrid would, and the hybrids' single points may bind one too weakly. That, or a missed form, would make the correlation energy U too low. A formation energy has the Fermi level at the same method's conduction edge, counts N from ½N₂ and O from ½O₂ at rest, and has Kumagai and Oba's correction for a charge's images. A level (q/q′) is the Fermi level at which those charges' lowest forms tie. Unless they say otherwise, levels are counted from the same method's conduction edge in the perfect cell, with its atoms at rest, so a positive one is in the band. The valence edge is that cell's highest filled level, and a level under it means that the holes would rather be in the band. Two charges' forms may lie at different places, and what is calculated from both then includes the energy of that move. The edges are from a 2×2×2 mesh through Γ. Electrons that spread over more than a quarter of the atoms are the band's, and give no value. Atoms' charges and spins, lengths and harmonic wavenumbers are r²SCAN's, the last with all but the defect's own atoms held. A free energy adds the ideal gases, those atoms' modes and an O₂'s spin states, less the chosen O's three modes for each O of the film that those atoms include or replace, and no other change in the film's vibrations or edges. To see whether the glass itself had relaxed, each of r²SCAN's forms was undone and relaxed, which can miss a gain. A form one hop away wasn't, and may include one. It's the end of a hop that was recorded, and others may end lower. In, Ga and Zn count as bonded to O, F or N within 2.65, 2.35 and 2.5 Å, and to Cl within 0.35 more. Two anions are bonded within 2.1 Å, or 2.3 with Cl. A metal's count of O leaves out an added O₂. Its bond to O is broken or made if it passes that length by 0.15 Å on both sides. Coordinates are in Å from the middle of the defect's anions, or from the O that has most of a lone hole, as are a form's distances to the chosen site and to other forms. The film's change leaves out any atom that is added or taken out, with its bonds.", "film's_making": "The film is modelled by 8 cubic, periodic and stoichiometric cells of 180 atoms, with no surface and no hydrogen of their own. A learned potential cooled each from a melt, at 10 K/ps from 1,900 to 700 K, at no pressure. r²SCAN relaxed the cells to zero pressure, though a cube keeps a shear stress of about 1 GPa, and aged them: it put a vacancy (neutral, and +2) or a proton at each O, or a hydride beside each metal atom, relaxed, undid that and relaxed again, and kept any form that was over 0.04 eV lower with no O–O or metal–metal bond. A wider search can still find lower ones. A sputtered or ALD film isn't made so, and its structure may differ.", "known_errors": "At 30 sites of ten such defects in three compositions, r²SCAN's search was repeated with up to twice the starts and other random shakes. Of their 55 forms, 51 kept their energy within 0.05 eV. The other four differed by 0.3 to 0.5 eV (20 to 35% of r²SCAN's mean gap), two each way, so a search can miss a lower form. In cells four times as large, relaxed again in r²SCAN at the lower cutoff and with no new search, 55 formation energies moved by 0.13 eV, and 39 levels by 0.12 (root mean squares; both about 9% of that gap). Those of charged added O, of two holes and of two trapped electrons moved by up to 0.5. At the same structures, 16 r²SCAN levels differed in VASP by 0.04 eV, and 47 formation energies by 0.08 (root mean squares; 3 and 6% of that gap). From each method's conduction edge, 27 two-electron levels of added O, and of N, F or Cl in an O's place, lay on average 0.60 eV higher in r²SCAN than in the RPA with G₀W₀'s edge, and 0.42 higher in HSE06 (20 and 14% of G₀W₀'s gap). DD-PBE0's and HISS's differed from the RPA's by 2 and 4% of it (root mean squares).", "lab_check": "No energy or level of this defect in an amorphous film was compared with a measurement, so those and their trends with composition are unchecked. In crystals, the enthalpies of making Zn₃N₂, GaN and InN from their metals' oxides and N₂, with O₂ given off, were compared with measured ones, at 298 K and with r²SCAN's harmonic modes. HSE06's were 8% too low (0.39 eV for each N; a root mean square), which misses our bar of 0.2 eV, DD-PBE0's 8%, r²SCAN's 6% and HISS's 3%. HSE06's changes between metals were off by 22% of the measured changes, within our bar of 50%. In crystalline ZnO, the (0/−1) level's depth under the conduction edge was compared with a measured optical threshold. HSE06's was 45% too shallow (0.95 eV), which misses our bar of 0.3 eV, r²SCAN's 72%, DD-PBE0's 30% and HISS's 27%, though a threshold can overstate a level's depth. There HSE06 puts most of the neutral form's hole on N, as is observed. The level's change between oxides is unchecked. HSE06's gap of amorphous InGaZnO₄ is 21% under measured ones, and DD-PBE0's and HISS's are 8 to 9% over.", "cell": {"atoms": "In54 Ga18 O108", "side_Å": 13.25, "film's_density_g/cm³": 6.51}, "site": "cell 8, site 91 (In3Ga), an O that was chosen at random, apart from its cell's others", "that_O_in_the_perfect_film": {"its_metals_(and_how_many_O_each_has)": "Ga at 1.93 Å (5 O), In at 2.14 Å (5 O), In at 2.16 Å (6 O), In at 2.27 Å (6 O)", "Bader_charge_e": -1.28, "electron's_potential_energy_over_the_mean_at_O_eV": -0.4, "atoms_within_3.5_Å_of_it_xyz": "O 0.00 0.00 0.00; Ga 0.76 -1.49 0.96; In 1.63 1.38 0.06; In -0.37 -0.70 -2.01; In -1.66 1.12 1.05; O 0.03 -2.59 -0.64; O 0.13 2.25 1.44; O 1.47 0.29 -2.36; O 0.74 -0.54 2.67; O -2.81 -0.51 0.07; O 2.57 -1.37 0.37; O -1.37 1.01 -2.92; O -2.09 -0.38 2.67"}, "cell's_gap_eV": {"r²SCAN": 1.32, "HSE06": 2.29, "DD-PBE0": 3.03, "HISS": 3.22, "HSE06, relaxed": 2.32}, "calculated_static_permittivity_in_the_correction": 15.0, "charges": [{"charge": "+1", "starting_structures": "33", "it_is": "N bonded to an O", "bonds": ["O–N at 1.489 Å"], "its_anions": [{"atom": "O", "its_metals_(and_how_many_O_each_has)": "In at 2.22 Å (6 O), In at 2.22 Å (5 O)", "Bader_charge_e": -0.9}, {"atom": "N", "its_metals_(and_how_many_O_each_has)": "Ga at 1.97 Å (3 O), In at 2.20 Å (4 O), In at 2.21 Å (4 O)", "Bader_charge_e": -0.87}], "from_the_chosen_site_Å": 1.8, "film's_change": {"furthest_move": "O by 1.30 Å", "move_over_0.5_Å": "6 O and 1 In", "bonds_broken": "4 In–O and 2 Ga–O", "bonds_made": "6 In–O"}, "atoms_within_3.5_Å_xyz": "O -0.54 -0.51 0.05; N 0.54 0.51 -0.05; Ga 1.96 -0.25 1.09; In 1.11 0.29 -2.17; In -0.14 2.29 1.04; In -2.12 -0.52 1.60; In -2.09 -1.00 -1.46; O -0.79 0.74 2.54; O 2.02 -1.91 -0.82; In 0.46 -2.94 0.39; O 1.55 -1.87 1.93; O -0.68 -0.79 -2.96; O -1.39 -2.82 -0.64; O 1.99 0.61 2.77; O -2.54 1.06 -2.13", "its_own_atoms'_wavenumbers_cm⁻¹": [840, 581, 558, 428, 358, 254], "highest_filled_Kohn–Sham_level,_where_it's_over_the_valence_edge_and_lies_at_the_defect,_from_the_conduction_edge_eV": {"r²SCAN": -1.09, "HSE06": -2.0, "DD-PBE0": -2.73, "HISS": -2.88, "HSE06, relaxed": -1.93}, "formation_energy_eV": {"r²SCAN": 4.95, "HSE06": 4.91, "DD-PBE0": 5.25, "HISS": 5.44, "HSE06, relaxed": 4.94}, "of_which_the_images'_correction_in_r²SCAN_eV": 0.06, "to_add_for_a_free_energy_eV": {"against": "1 bar of N₂ and 0.2 bar of O₂"}}, {"charge": "0", "starting_structures": "8, of which 1 shared their charge with a band, or had no bond to hold it", "its_anions": [{"atom": "N", "its_metals_(and_how_many_O_each_has)": "Ga at 1.92 Å (4 O), In at 2.16 Å (5 O), In at 2.21 Å (5 O), In at 2.23 Å (5 O)", "Bader_charge_e": -1.29, "spin": 0.47}], "atoms_with_at_least_0.1_of_the_hole's_spin": [{"atom": "N", "its_metals_(and_how_many_O_each_has)": "Ga at 1.92 Å (4 O), In at 2.16 Å (5 O), In at 2.21 Å (5 O), In at 2.23 Å (5 O)", "Bader_charge_e": -1.29, "spin": 0.47, "is_the_defect's_own_atom": true}, {"atom": "O", "its_metals_(and_how_many_O_each_has)": "In at 2.13 Å (6 O), In at 2.18 Å (5 O), In at 2.24 Å (5 O)", "Bader_charge_e": -1.15, "spin": 0.29, "from_the_first_Å": 2.52, "is_the_defect's_own_atom": false}, {"atom": "O", "its_metals_(and_how_many_O_each_has)": "Ga at 1.94 Å (5 O), Ga at 2.21 Å (4 O), In at 2.21 Å (6 O), In at 2.37 Å (5 O)", "Bader_charge_e": -1.28, "spin": 0.11, "from_the_first_Å": 2.65, "is_the_defect's_own_atom": false}], "from_the_chosen_site_Å": 0.08, "film's_change": {"furthest_move": "O by 0.23 Å", "bonds_broken": "1 Ga–O"}, "atoms_within_3.5_Å_xyz": "N 0.00 0.00 0.00; Ga 0.82 -1.40 1.03; In 1.71 1.32 -0.07; In -0.30 -0.66 -2.08; In -1.70 1.08 0.96; O 0.15 2.15 1.31; O 0.08 -2.55 -0.71; O 1.55 0.31 -2.43; O 0.81 -0.53 2.77; O 2.63 -1.35 0.40; O -2.99 -0.45 0.04; O -2.08 -0.41 2.61; O -1.30 1.04 -3.02", "formation_energy_eV": {"r²SCAN": 4.7, "HSE06": 4.74, "DD-PBE0": 4.76, "HISS": 4.89, "HSE06, relaxed": 4.73}}, {"charge": "−1", "starting_structures": "34", "it_is": "a nitride ion", "its_anions": [{"atom": "N", "its_metals_(and_how_many_O_each_has)": "Ga at 1.91 Å (3 O), In at 2.14 Å (4 O), In at 2.17 Å (4 O), In at 2.21 Å (5 O)", "Bader_charge_e": -1.52}], "from_the_chosen_site_Å": 0.09, "film's_change": {"furthest_move": "O by 0.73 Å", "move_over_0.5_Å": "3 O and 1 In", "bonds_broken": "3 In–O and 1 Ga–O", "bonds_made": "1 In–O and 1 Ga–O"}, "atoms_within_3.5_Å_xyz": "N 0.00 0.00 0.00; Ga 0.84 -1.31 1.11; In -0.35 -0.53 -2.04; In 1.62 1.45 0.03; In -1.51 1.20 1.08; O 0.23 2.44 1.53; O 1.49 0.40 -2.51; O 0.76 -0.43 2.82; O 2.67 -1.40 0.58; O 0.63 -2.98 -0.61; O -3.11 -0.18 -0.04; O -2.07 -0.34 2.60; O -1.39 1.15 -2.96; O 0.17 -2.82 2.04", "its_own_atoms'_wavenumbers_cm⁻¹": [634, 567, 481], "highest_filled_Kohn–Sham_level,_where_it's_over_the_valence_edge_and_lies_at_the_defect,_from_the_conduction_edge_eV": {"HSE06": -1.99, "DD-PBE0": -2.71, "HISS": -2.82, "HSE06, relaxed": -2.03}, "formation_energy_eV": {"r²SCAN": 3.99, "HSE06": 3.71, "DD-PBE0": 3.4, "HISS": 3.42, "HSE06, relaxed": 3.65}, "of_which_the_images'_correction_in_r²SCAN_eV": 0.06, "to_add_for_a_free_energy_eV": {"against": "1 bar of N₂ and 0.2 bar of O₂", "100 °C": -0.06}}], "between_the_charges'_forms_in_r²SCAN_Å": {"+1 and 0": 1.7, "+1 and −1": 1.7, "0 and −1": 0.1}, "levels_from_the_conduction_edge_eV": {"(+1/−1)": {"r²SCAN": -0.48, "HSE06": -0.6, "DD-PBE0": -0.92, "HISS": -1.01, "HSE06, relaxed": -0.64}, "(+1/0)": {"r²SCAN": -0.25, "HSE06": -0.17, "DD-PBE0": -0.49, "HISS": -0.55, "HSE06, relaxed": -0.21}, "(0/−1)": {"r²SCAN": -0.7, "HSE06": -1.03, "DD-PBE0": -1.36, "HISS": -1.47, "HSE06, relaxed": -1.08}}, "those_levels_over_the_valence_edge_eV": {"(+1/−1)": {"r²SCAN": 0.85, "HSE06": 1.69, "DD-PBE0": 2.1, "HISS": 2.21, "HSE06, relaxed": 1.68}, "(+1/0)": {"r²SCAN": 1.07, "HSE06": 2.12, "DD-PBE0": 2.54, "HISS": 2.67, "HSE06, relaxed": 2.12}, "(0/−1)": {"r²SCAN": 0.62, "HSE06": 1.26, "DD-PBE0": 1.67, "HISS": 1.75, "HSE06, relaxed": 1.24}}, "correlation_energy_U,_the_second_electron's_level_less_the_first's_eV": {"r²SCAN": -0.45, "HSE06": -0.85, "DD-PBE0": -0.87, "HISS": -0.92, "HSE06, relaxed": -0.88}, "stablest_of_these_charges_at_the_conduction_edge,_before_any_hop": {"r²SCAN": "−1", "HSE06": "−1", "DD-PBE0": "−1", "HISS": "−1", "HSE06, relaxed": "−1"}, "those_methods_agree_on_it": true, "note_on_the_runs": "A run of rough relaxations has up to four, with the time of all and the steps of the longest.", "run_times": ["rough r²SCAN relaxations of a search, in our DFT code, 42 runs (180 atoms): 181 to 4,511 s each on 4 vCPUs (AMD EPYC, Intel Xeon).", "relaxations with a learned potential, and not DFT, 2 runs (180 atoms): 7 to 8 s each on one shared H100.", "r²SCAN relaxation and single point, in our DFT code, 4 runs (180 atoms): 222 to 566 s each on 8 vCPUs (AMD EPYC).", "single points in HSE06, DD-PBE0, HISS, with the search for lower states, in our DFT code, 4 runs (180 atoms): 53 to 124 s each on one H100.", "HSE06 relaxation and single point, in our DFT code, 4 runs (180 atoms): 24 to 70 s each on one H100.", "r²SCAN force constants by finite differences, in our DFT code, 3 runs (180 atoms): 273 to 532 s each on 8 vCPUs (AMD EPYC, Intel Xeon).", "the molecule N₂ in each method, with its modes, in our DFT code (2 atoms): 208 s on 8 vCPUs (AMD EPYC 9755).", "the molecule O₂ in each method, in our DFT code (2 atoms): 43 s on one H200.", "rough r²SCAN relaxations of a search, in our DFT code (180 atoms): 46 s on 8 vCPUs (AMD EPYC).", "single points in r²SCAN, HSE06, DD-PBE0, HISS, with the search for lower states, in our DFT code (180 atoms): 147 s on one H100.", "single points in HSE06, with the search for lower states, in our DFT code (180 atoms): 44 s on one H100."]}